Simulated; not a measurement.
{"formula": "Hf6CO", "space_group": "P-31c", "property": "dilute substitutional solute", "of": {"solute": "Cu"}, "method": {"name": "r²SCAN supercell, relaxed in a fixed cell and corrected for its strain", "program": "dft", "known_error": "In pure non-magnetic metals, plain r²SCAN missed 22 measured heats of solution by 0.13 eV on average and up to 0.5, 32 changes of volume by 0.6 Å³ and up to 3.8, with transition metals' the worst, and 18 bindings with a vacancy by 0.07 eV and up to 0.2, and all three heats at saturation were 0.3 to 0.7 eV too high; no compound was checked."}, "notes": ["One atom of Cu took the place of one of O or Hf or C in a supercell of 48 atoms that repeats every 9.7 Å, and the atoms were relaxed in the fixed cell. Each of three unlike sites was calculated.", "The values leave out spin–orbit coupling."], "caution": "Some of these results are doubtful; see the notes after them.", "values": {"replaces": "O", "heat_of_solution_from_its_element_eV": 2.0, "chemical_potential_of_the_replaced_atom_for_that_heat_from_its_element_eV": -5.67, "heat_of_solution_at_saturation_eV": 2.36, "change_of_volume_Å3_per_solute_atom": 14.4}, "structure": {"cell": {"a": 5.595, "c": 10.437}, "sites": [["Hf", "12i", 0.0093, 0.3307, 0.1236], ["C", "2b", 0, 0, 0], ["O", "2c", "1/3", "2/3", 0.25]], "relaxed_in": "r²SCAN", "starting_structure": "a calculated one from the Alexandria database"}, "ground_state": {"method": "r²SCAN", "program": "dft", "energy_above_hull_meV_per_atom": 43, "magnetic_order": "none"}, "notes_on_the_results": {"notes": ["Its heat of solution on O is 2.00 eV, counted from fcc Cu (space group Fm-3m). By these energies the host lies above a mixture of other phases, and so can't grow in equilibrium. The conditions that those would set stand in for its growth, with a chemical potential, counted from the element at 0 K, of −5.67 eV for O. The heat would be 2.07 eV on Hf and 2.26 eV on C. At saturation the heat on O is 2.36 eV, with chemical potentials, counted from the elements at 0 K, of −0.36 eV for Cu and −5.67 eV for O, in equilibrium with solid Hf₃C₂ from Alexandria, solid HfO₂ from the Materials Project, solid Hf₆O (structure by analogy) and solid Hf₃CuC from Alexandria. That heat depends on how stable solid Hf₃C₂, solid Hf₆O and solid Hf₃CuC really are, for which only a predicted structure was used. The higher the heat at saturation, the less dissolves. The host lies 43 meV per atom above its competing phases of other formulas, and is taken as level with them for the chemical potentials, which is a convention: setting them by the host and some of those phases could move a heat by many times that much.", "With the Cu on O, relaxing moves the nearest atoms: 6 Hf by 0.24 Å outwards. The Cu stays on the site, and as nearest neighbours has 6 Hf at 2.51 Å. By the cell's stress and the host's bulk modulus, each atom of Cu would swell the crystal by 14.4 Å³, or 82% of a mean atom's volume. For the fixed cell's strain, 0.08 eV has been taken off its energy there. For a large misfit, larger cells changed the heats by up to 0.2 eV in our three tests, and may change them by more. The Cu has next to no moment.", "On Hf the Cu would change the volume by −6.1 Å³, and has 1 C at 2.06 Å, 1 Hf at 2.82 Å and 1 O at 2.84 Å. On C it would change the volume by +10.6 Å³, and has 6 Hf at 2.35 to 2.69 Å.", "No site between the atoms was calculated. Each cell was relaxed again after the Cu had been pushed 0.3 Å off its place, so that no symmetry could hold it. That lowered the cell's energy by 0.12 eV for the lone Cu on C, and the results above are for that form. A lower form may still have been missed. Zero-point motion and the entropy of vibrations are left out."]}, "run_times": {"this_property": ["Choice of a supercell: 2 s on 16 vCPUs (Intel Xeon).", "r²SCAN single point, 11 runs: from 26 s (48 atoms, 18 k-points, spin-polarised) to 12 min (48 atoms, 180 k-points) on 16 vCPUs, summing to 34 min.", "r²SCAN relaxation in a fixed cell, 10 runs (48 atoms, 18 k-points): from 21 s (4 steps) to 2.2 min (7 steps) on 16 vCPUs, summing to 11 min.", "Together these used 12 vCPU-hours.", "Its runs, timed or not, include those on the perfect crystal, but not any shared ones behind its elements' energies and its competing phases."]}}